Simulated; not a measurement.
{"formula": "Ba2La2MnW2O12", "space_group": "R-3m", "property": "band gap and magnetic moments under pressure", "method": {"name": "r²SCAN+U (U = 1.7 eV on Mn and 3 eV on W), from cells of slightly less and more volume with the shape and atoms relaxed, at 0 K", "program": "dft", "known_error": "In our tests of r²SCAN on nine mostly stiff crystals without moments, the gap's dE/d ln V was on average 1.0 eV from the measured one and its dE/dP 7 meV per GPa, though a soft crystal's error per GPa can be many times that, and those tests say nothing of a magnet's slopes."}, "notes": ["The slopes leave out spin–orbit coupling, which can change them.", "The remaining notes are on the crystal's structure and ground state.", "In our tests on oxides of divalent Mn or Ni, the gap in r²SCAN with a U was mostly too narrow, by up to 1.8 eV.", "r²SCAN+U can choose the wrong magnetic order, or give one to a crystal that really has none."], "caution": "Some of these results are doubtful; see the notes after them.", "values": {"gap_slope_with_pressure_meV_per_GPa": null, "gap_slope_with_log_volume_eV": null, "least_direct_gap_slope_with_log_volume_eV": null, "log_moment_slope_with_log_volume": null, "hydrostatic_bulk_modulus_GPa": null}, "structure": {"cell": {"a": 5.719, "c": 27.394}, "sites": [["Ba", "6c", 0, 0, 0.1336], ["La", "6c", 0, 0, 0.2942], ["Mn", "3a", 0, 0, 0], ["W", "6c", 0, 0, 0.4202], ["O", "18h", 0.1517, 0.8483, 0.6277], ["O", "18h", 0.1655, 0.8345, 0.4513]], "relaxed_in": "r²SCAN+U (U = 1.7 eV on Mn and 3 eV on W)", "starting_structure": "a calculated one from the Materials Project"}, "ground_state": {"method": "r²SCAN+U", "program": "dft", "energy_above_hull_meV_per_atom": 41, "band_gap_eV": 1.72, "band_gap_with_spin_orbit_eV": 1.69, "magnetic_order": "antiferromagnetic"}, "notes_on_the_results": {"notes": ["Under pressure the cell has a strain that costs next to nothing, so no slope is given.", "A small strain leads to a lower energy, so the structure may be unstable, and these results are for it with its symmetry kept."]}, "run_times": {"this_property": ["r²SCAN+U relaxation in a fixed cell, 5 runs (38 atoms, 80 k-points, spin-polarised): from 2.9 min to 4.0 min (both of those: 10 steps) on 16 vCPUs (AMD EPYC), summing to 16 min."]}}